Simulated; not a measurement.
{"formula": "Sc3Ru4Al", "space_group": "Pmmm", "property": "electric field gradients and quadrupole couplings", "method": {"name": "r²SCAN", "program": "dft", "known_error": "In our tests on 74 crystals, 83 quadrupole couplings of various elements lay typically 10% from the measured ones, and within 25% four times in five, though small ones can be far off."}, "notes": ["The gradients are for atoms at rest. Vzz is the tensor's principal value of largest size. A coupling is the size of eQVzz/h, for the isotope's tabulated quadrupole moment Q (Stone, IAEA, INDC(NDS)-0833, 2021). A site's number counts its element's sites in the structure's order."], "caution": "Some of these results are doubtful; see the notes after them.", "values": {"sites": {"Sc1": {"Vzz_1e21_V_per_m2": -0.9, "asymmetry": 0.21, "isotope": "45Sc", "quadrupole_coupling_size_MHz": 4.76, "highest_NQR_line_MHz": 1.02}, "Sc2": {"Vzz_1e21_V_per_m2": 0.47, "asymmetry": 0.1, "isotope": "45Sc", "quadrupole_coupling_size_MHz": 2.52, "highest_NQR_line_MHz": 0.539}, "Ru1": {"Vzz_1e21_V_per_m2": 3.87, "asymmetry": 0.74, "isotope": "101Ru", "quadrupole_coupling_size_MHz": 43.0, "highest_NQR_line_MHz": 11.9}, "Ru2": {"Vzz_1e21_V_per_m2": 5.74, "asymmetry": 0.86, "isotope": "101Ru", "quadrupole_coupling_size_MHz": 63.8, "highest_NQR_line_MHz": 17.3}, "Ru3": {"Vzz_1e21_V_per_m2": 2.94, "asymmetry": 0.42, "isotope": "101Ru", "quadrupole_coupling_size_MHz": 32.7, "highest_NQR_line_MHz": 9.49}, "Al": {"Vzz_1e21_V_per_m2": 0.69, "asymmetry": 0.33, "Vzz_axis": "along a", "isotope": "27Al", "quadrupole_coupling_size_MHz": 2.46, "highest_NQR_line_MHz": 0.723}}}, "structure": {"cell": {"a": 3.178, "b": 4.399, "c": 8.884}, "sites": [["Sc", "1a", 0, 0, 0], ["Sc", "2r", 0, 0.5, 0.2589], ["Ru", "1f", 0.5, 0.5, 0], ["Ru", "1h", 0.5, 0.5, 0.5], ["Ru", "2s", 0.5, 0, 0.2633], ["Al", "1c", 0, 0, 0.5]], "relaxed_in": "r²SCAN", "starting_structure": "a calculated one from the Alexandria database"}, "ground_state": {"method": "r²SCAN", "program": "dft", "energy_above_hull_meV_per_atom": 11, "magnetic_order": "none"}, "notes_on_the_results": {"notes": ["By Löwdin's projections, Al's p orbital along the axis of Vzz holds 0.71 electrons, and the two across it 0.78 each on average. These counts move charge from anions to cations, so they compare only between sites with like neighbours, and to about 0.03 electron. In our tests an imbalance of under 0.2 electron followed the gradient poorly.", "At Sc1, Sc2, Ru1, Ru2 and Ru3, a coarser mesh of k-points may change the gradient by up to a quarter, or by 0.04 × 10²¹ V/m² where it is small.", "Where the asymmetry is near 1, Vzz's sign and axis say little."]}, "run_times": {"this_property": ["r²SCAN single point with electric field gradients, 2 runs (8 atoms): 12 s (1,400 k-points) and 23 s (3,192 k-points) on 16 vCPUs (AMD EPYC).", "r²SCAN single point (8 atoms, 704 k-points): 29 s on 4 vCPUs (AMD EPYC).", "Together these used 11 vCPU-minutes."]}}